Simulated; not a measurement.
{"series": "On GaN(0001), with three F for every four top Ga atoms, one Ga atom takes one hfac after another", "what_changes": "their number", "about": "These values are gathered from the members' own records, and the series may have further members that aren't given here. A pair of members is compared in the methods that have both. The methods disagree on it if two put it in opposite orders, each by more than any stated margin, and it's otherwise too close to tell if one is within that margin. Signs are counted likewise. A percentage is null where the mean size is within the margin. Agreement between methods doesn't show that they're right.", "quantities": [{"quantity": "the energy to take up the last ligand from its acid, in eV", "methods_and_checks": ["A model of a step in thermal atomic layer etching. Materials and reagents are varied systematically, so this pair needn't be a known or workable etch. Each value is the energy of its equation's right side less the left, so a large positive one is a very unfavourable step. What isn't in square brackets is a gas. Each gas is the one written molecule, though some would condense or form dimers, as those of Al and Ga do strongly. Plane-wave PAW DFT, with no zero-point terms. Learned potentials proposed the structures, r²SCAN+rVV10 converged them, and any other method is a single point on those. RPBE has no dispersion term, so can put a state that dispersion binds, as it does a large adsorbed molecule, far too high. This sort missed our check against the temperatures at which chlorosilanes and TiCl₄ begin to etch fluoride powders, which tests only an order. Over 17 cases, the energy of an atom's whole removal from one flat face in r²SCAN+rVV10 put 28 of 38 like pairs (74%) in the measured order, where the mark was 75% and chance gives 50%. Those cases rest on seven slabs, and no other ligand or sort of surface was tested. With two or more ligands on the atom, one search alone can miss a far lower form. "], "members": [{"member": "1", "note": "[surface] + Hhfac → [Ga with 1 hfac] + HF. With 1 hfac, 8 of the surface's own F have gone to new sites, and that state's energy includes this, on which the methods can differ much. hfac is hexafluoroacetylacetonate. Its own record lists a doubt.", "r²SCAN+rVV10": -1.41, "HSE06-D3(BJ)": -1.31, "rev-vdW-DF2": -1.07, "RPBE": 0.07, "ωB97M-V": -1.5}, {"member": "2", "note": "[Ga with 1 hfac] + Hhfac → [Ga with 2 hfac] + HF. With 1 hfac, 8 of the surface's own F have gone to new sites, and that state's energy includes this, on which the methods can differ much. With 2 hfac, the Ga atom has moved 4.7 Å from its site, and is already partly removed, with no bond left to the N of the crystal. hfac is hexafluoroacetylacetonate. By a learned potential, the surface with 2 hfac on its Ga atom and 2 F fewer is metastable by about 3.0 eV. Its own record lists a doubt.", "r²SCAN+rVV10": 2.09, "HSE06-D3(BJ)": 1.99, "rev-vdW-DF2": 2.45, "RPBE": 2.58, "ωB97M-V": 2.21}, {"member": "3", "note": "[Ga with 2 hfac] + Hhfac → [Ga with 3 hfac] + HF. With 2 hfac, the Ga atom has moved 4.7 Å from its site, and is already partly removed, with no bond left to the N of the crystal. With 3 hfac, the Ga atom has moved 4.3 Å from its site, and is already partly removed, with no bond left to the N of the crystal. hfac is hexafluoroacetylacetonate. By a learned potential, the surface with 2 hfac on its Ga atom and 2 F fewer is metastable by about 3.0 eV. Its own record lists a doubt.", "r²SCAN+rVV10": -0.8, "HSE06-D3(BJ)": -0.43, "rev-vdW-DF2": -0.29, "RPBE": 1.4, "ωB97M-V": -0.84}], "agreement": {"margin": 0.03, "all methods but RPBE": {"on_each_member's_sign": {"agree": 3, "disagree": 0}, "on_each_pair's_order": {"agree": 3, "disagree": 0}}, "all methods": {"on_each_member's_sign": {"agree": 1, "disagree": 2}, "on_each_pair's_order": {"agree": 3, "disagree": 0}}, "HSE06-D3(BJ) against r²SCAN+rVV10": {"on_each_member's_sign": {"agree": 3, "disagree": 0}, "on_each_pair's_order": {"agree": 3, "disagree": 0}, "mean_difference": 0.123, "mean_absolute_difference_as_percent_of_the_mean_size": 13.3, "mean_absolute_difference_in_changes_between_members_as_percent_of_their_mean_size": 13.4}, "rev-vdW-DF2 against r²SCAN+rVV10": {"on_each_member's_sign": {"agree": 3, "disagree": 0}, "on_each_pair's_order": {"agree": 3, "disagree": 0}, "mean_difference": 0.403, "mean_absolute_difference_as_percent_of_the_mean_size": 28.1, "mean_absolute_difference_in_changes_between_members_as_percent_of_their_mean_size": 4.9}, "ωB97M-V against r²SCAN+rVV10": {"on_each_member's_sign": {"agree": 3, "disagree": 0}, "on_each_pair's_order": {"agree": 3, "disagree": 0}, "mean_difference": -0.00333, "mean_absolute_difference_as_percent_of_the_mean_size": 5.8, "mean_absolute_difference_in_changes_between_members_as_percent_of_their_mean_size": 6.0}, "RPBE against r²SCAN+rVV10": {"on_each_member's_sign": {"agree": 1, "disagree": 2}, "on_each_pair's_order": {"agree": 3, "disagree": 0}, "mean_difference": 1.39, "mean_absolute_difference_as_percent_of_the_mean_size": 97.0, "mean_absolute_difference_in_changes_between_members_as_percent_of_their_mean_size": 48.9}}}]}